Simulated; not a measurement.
{"formula": "InAl3P4", "space_group": "P-43m", "property": "a dopant's or impurity's charge states, levels and formation energy", "of": {"defect": "N on P's site"}, "series": ["Guests on P's site in InAl3P4 (P-43m)", "N on P's site in different crystals"], "results": {"r²SCAN": {"method": {"name": "r²SCAN supercell at one k-point, searched from several starting structures in PBEsol, corrected for its size, and set against HSE06's band edges, with the energies of the states that are stable or nearly so from a larger supercell of 96 atoms", "program": "VASP 6.6.1 for the supercells and the alignment of the band edges, and our DFT code for the host's permittivities, gap in HSE06 and competing phases, with our own scripts for the search, the relaxations and the size correction", "known_error": "As it's run here, against 16 measured levels of s and p elements on a site (12 in Si or Ge), this method was 0.09 eV off on average, or 7% of the gap (34% at worst), where guessing mid-gap is 31% off. That passed our mark. It gave no value for 2 more. The tests of the method as it's run here weren't blind: the calculation, and our rules for which values count, were refined after results on those cases had been seen, though nothing was fitted to them. Formation energies were checked only for 8 interstitial 3d metals in Si, and were 0.43 eV (16%) from measured ones on average, and mostly too low.", "formation_energies": "They are VASP's, all raised by 0.10 eV, which is our DFT code's difference from it on single points at a charge of 0, each with its own elements. That is because VASP's PAW files here are lighter."}, "values": {"host_band_gap_in_HSE06_eV": 2.4, "stable_charges": [0], "transition_levels": [], "formation_energy_with_fermi_level_at_valence_band_top_eV": {"0": 2.08, "-1": 4.82, "-2": 7.59}, "formation_energy_with_fermi_level_in_mid_gap_eV": 2.08, "growth_for_these_energies": {"favours_the_defect": "most", "chemical_potentials_from_elements_at_0_K_eV": {"N": -1.76, "P": 0.0}, "in_equilibrium_with": ["the phases into which the crystal would decompose, in its place", "solid AlP from the Materials Project", "solid AlN from the Materials Project"]}}, "bader_charges": {"method": "Bader's partition of r²SCAN's density in our DFT code, on VASP's structures and spins, in units of e. They are usually much smaller than formal charges.", "by_the_cell's_charge": {"0": {"guest": -2.24, "atom_that_it_replaces": -1.89, "nearest_neighbours": [{"element": "In", "count": 1, "mean_charge": 1.07, "in_the_perfect_crystal": 0.95}, {"element": "Al", "count": 3, "mean_charge": 2.26, "in_the_perfect_crystal": 2.2}]}}}, "second_code": {"method": "Our DFT code repeated the stable states in r²SCAN as single points on VASP's structures and spins, with its own PAW files and its own energies of the elements. It then searched each for a lower electronic state, with the spin free and the atoms held. The structures, the band edges, any change in a larger supercell and any hydrogen-like estimate are taken from the first calculation, so those aren't checked.", "formation_energy_from_the_elements_in_mid_gap": {"VASP_eV": 0.22, "dft_eV": 0.32, "difference_as_percent": 45.8}, "search_by_charge": {"0": "It found no state more than 0.05 eV lower."}}}, "HSE06": {"method": {"name": "HSE06 supercell at one k-point, with the atoms relaxed from where r²SCAN left them after a search in PBEsol, and corrected for its size, with r²SCAN's changes of energy in a larger supercell of 96 atoms", "program": "Our DFT code, after the semilocal runs in VASP 6.6.1, with our own scripts for the search, the relaxations and the size correction", "known_error": "As it's run here, against 18 measured levels of s and p elements on a site (13 in Si or Ge), this method was 0.08 eV off on average, or 9% of the gap (36% at worst), and mostly too high, where guessing mid-gap is 32% off. That passed our mark. The tests of the method as it's run here weren't blind: the calculation, and our rules for which values count, were refined after results on those cases had been seen, though nothing was fitted to them."}, "values": {"host_band_gap_eV": 2.4, "stable_charges": [0], "transition_levels": []}}, "DD-RSH-CAM": {"method": {"name": "DD-RSH-CAM supercell at one k-point, with the atoms relaxed from where r²SCAN left them after a search in PBEsol, and corrected for its size, with r²SCAN's changes of energy in a larger supercell of 96 atoms", "program": "Our DFT code, after the semilocal runs in VASP 6.6.1, with our own scripts for the search, the relaxations and the size correction", "known_error": "As it's run here, against 16 measured levels of s and p elements on a site (13 in Si or Ge), this method was 0.10 eV off on average, or 10% of the gap (42% at worst), and mostly too high, where guessing mid-gap is 31% off. That passed our mark. It gave no value for 2 more. The tests of the method as it's run here weren't blind: the calculation, and our rules for which values count, were refined after results on those cases had been seen, though nothing was fitted to them."}, "values": {"host_band_gap_eV": 2.55, "stable_charges": [0], "transition_levels": []}}}, "agreement": "The functionals r²SCAN, HSE06 and DD-RSH-CAM agree that this defect stays neutral, with no donor or acceptor level. These results aren't independent: the hybrids start from r²SCAN's structures and spins, or from each other's, and try no other charge, and r²SCAN takes HSE06's band edges.", "formation_energy_from_the_elements_in_mid_gap": {"about": "The guest comes from its element at 0 K, and any atom that it replaces returns to its own, so no compound limits their chemical potentials. The Fermi level is in the middle of HSE06's gap, and each method has its own lowest charge there. The elements have r²SCAN's structures and magnetic orders in each method, but for weak moments and moves worth under 0.05 eV, and any change that r²SCAN found in a larger supercell is added in each. Unless it's noted otherwise, the r²SCAN and rev-vdW-DF2 values are VASP's, shifted by our DFT code's difference from it on single points in r²SCAN. The HSE06 value comes from the same code and supercells as its levels, with no dispersion forces. The rev-vdW-DF2 value comes from single points in VASP on r²SCAN's structures and spins, at each charge within 0.5 eV of the lowest in r²SCAN. HSE06's and rev-vdW-DF2's formation energies haven't been checked against measurements.", "r²SCAN": {"program": "VASP, shifted towards our DFT code", "charge": 0, "energy_eV": 0.32}, "HSE06": {"program": "our DFT code", "charge": 0, "energy_eV": 0.59, "by_charge_with_fermi_level_at_valence_band_top_eV": {"0": 0.59}}, "rev-vdW-DF2": {"program": "VASP, shifted towards our DFT code", "charge": 0, "energy_eV": 0.0}, "agreement": {"on_the_sign": "too near zero to tell", "spread_eV": 0.59, "spread_as_percent_of_the_mean_size": 195}}, "explaining_quantities": {"about": "These are for the first supercell, and the charges that came out stable, except those whose energy is only an estimate. Each functional relaxes from the last one's structure, and stops once it's predicted to gain under 8 meV more (16 in r²SCAN, after its first step), so distances may be a few hundredths of an Å off its own minimum, or still the last one's. One k-point can split bonds that should be equal, by as much as 6% for a soft centre in a narrow gap, and so a splitting of that size doesn't show a real distortion. A guest's move off its site may be false too. Orbitals are Kohn–Sham ones at the supercell's one k-point, which misses the band edges, and count from that functional's own valence-band top with no correction for the cell's charge, so they aren't transition levels. The nearest atoms needn't all be bonded.", "host_band_edges_on_r²SCAN's_structure_with_the_mean_potentials_aligned": {"r²SCAN": {"valence_band_top_eV": 0.0, "conduction_band_bottom_eV": 2.06}, "HSE06": {"valence_band_top_eV": -0.28, "conduction_band_bottom_eV": 2.12}}, "host_static_permittivity_in_r²SCAN_principal_values": [10.2, 10.2, 10.2], "r²SCAN": {"moments_and_shares": "within VASP's atomic spheres", "nearest_atoms_of_the_replaced_atom_Å": {"Al": [2.38, 2.38, 2.38], "In": [2.52]}, "by_charge": {"0": {"no_atom_moved_in_this_functional": true, "nearest_atoms_Å": {"Al": [1.98, 1.99, 1.99], "In": [2.32]}, "guest_off_its_site_Å": 0.05, "largest_move_of_a_host_atom_Å": 0.39, "the_cell's_moment_μB": 0, "highest_filled_orbital": {"eV": -0.33, "percent_on_the_guest": 0}, "lowest_empty_orbital": {"eV": 2.32, "percent_on_the_guest": 13}}}}, "HSE06": {"moments_and_shares": "Hirshfeld's and Voronoi's, in our DFT code", "nearest_atoms_of_the_replaced_atom_Å": {"Al": [2.38, 2.38, 2.38], "In": [2.52]}, "by_charge": {"0": {"nearest_atoms_Å": {"Al": [1.99, 1.99, 1.99], "In": [2.32]}, "guest_off_its_site_Å": 0.05, "largest_move_of_a_host_atom_Å": 0.39, "the_cell's_moment_μB": 0, "highest_filled_orbital": {"eV": -0.36, "percent_on_the_guest": 0}, "lowest_empty_orbital": {"eV": 2.72, "percent_on_the_guest": 6}}}}, "DD-RSH-CAM": {"moments_and_shares": "Hirshfeld's and Voronoi's, in our DFT code", "nearest_atoms_of_the_replaced_atom_Å": {"Al": [2.38, 2.38, 2.38], "In": [2.52]}, "by_charge": {"0": {"nearest_atoms_Å": {"Al": [1.98, 1.98, 1.98], "In": [2.32]}, "guest_off_its_site_Å": 0.05, "largest_move_of_a_host_atom_Å": 0.39, "the_cell's_moment_μB": 0, "highest_filled_orbital": {"eV": -0.35, "percent_on_the_guest": 0}, "lowest_empty_orbital": {"eV": 2.87, "percent_on_the_guest": 6}}}}}, "structure": {"host": {"relaxed_in": "r²SCAN", "relaxed_by": "our DFT code", "cell": {"a": 5.579}, "sites": [["In", "1a", 0, 0, 0], ["Al", "3c", 0, 0.5, 0.5], ["P", "4e", 0.261, 0.261, 0.261]], "starting_structure": "an ordered model of a disordered alloy, made by putting other elements into a structure from the Materials Project or the Crystallography Open Database and relaxing it with the learned potential PET-OMat"}, "defect_in_r²SCAN": {"supercell_vectors_Å": [[-5.579, -5.579, 5.579], [-5.579, 5.579, 5.579], [-5.579, 0.0, -11.159]], "the_16_nearest_atoms_from_the_guest_by_charge_Å": {"0": [["Al", 1.1, -1.23, 1.1], ["Al", 1.1, 1.1, -1.24], ["Al", -1.24, 1.1, 1.1], ["In", -1.34, -1.34, -1.33], ["P", -0.02, 2.58, 2.57], ["P", 2.57, 2.58, -0.02], ["P", 2.58, -0.02, 2.57], ["P", -0.03, -2.84, 2.55], ["P", -0.01, 2.56, -2.84], ["P", 2.56, -2.84, -0.03], ["P", -2.85, 2.56, -0.01], ["P", 2.56, -0.01, -2.87], ["P", -2.86, -0.01, 2.58], ["P", -0.03, -2.88, -2.89], ["P", -2.89, -0.03, -2.88], ["P", -2.89, -2.88, -0.02]]}}}, "notes": {"on all the methods": ["Charges from +2 to −2 were calculated, in a supercell of 48 atoms whose images lie 9.7 Å apart. There, at one mean-value k-point, away from Γ, VASP relaxed 33 defect structures with PBEsol, and then, with r²SCAN, the best at each charge that the defect held. A relaxation stops, often at its first step in the second functional, once it is predicted to gain under 4 meV more in the first or 8 meV in the second (16 after its first step), and that gain is counted. One that runs out of steps may have up to 50 meV left. The size correction (after Kumagai and Oba) uses a static permittivity of 10.2. Of the structures in PBEsol, 8 began from random distortions, at charges of 0 and −1. Where PBEsol left other forms near the best there, the lowest few were relaxed in r²SCAN too. Last, two in PBEsol began from the best structure of a nearby charge. That stage found no clearly lower state that is counted.", "An electron that might trap itself beside it wasn't sought.", "Only the nearest neighbours are listed, so longer bonds may be left out.", "Every value leaves out spin–orbit coupling, which in r²SCAN narrows the host's gap by 0.04 eV (2%).", "The host was relaxed with its symmetry kept. On a coarser k-mesh that both codes took, VASP's gap with the supercell's PAW files differs from our DFT code's in HSE06 by +0.001 eV (+0.1%), and in DD-RSH-CAM by +0.004 eV (+0.1%).", "DD-RSH-CAM's share of exact exchange comes from the electronic permittivity in r²SCAN, and wasn't made self-consistent. Fitted to the screening in the random-phase approximation on r²SCAN's bands, its inverse range is 1.23 Å⁻¹.", "The search can still miss a lower structure. In 91 settled defects of a random sample, twelve further random starting structures at each charge that they held lowered the least energy at some Fermi level by over 0.1 eV in 11, in r²SCAN's first supercell. The median of those falls was 0.4 eV (17% of the gap), and the largest 1.9 eV. Counting unstable charges too, 27 of 424 states fell by over 0.1 eV. This record's values include no such further random structures.", "To scale any error here, 0.1 eV is 4.2% of this crystal's gap in HSE06. The tests and other runs of ours that the methods' notes cite mostly used earlier builds of the programs."], "on r²SCAN": ["Aligned by the mean electrostatic potential, HSE06's valence-band top lies 0.28 eV below r²SCAN's, and its conduction-band bottom 0.06 eV above r²SCAN's, whose gap is 2.06 eV with the supercell's settings. Unless it is said below, a deep level stays put while those edges move, so its depth changes by that edge's shift.", "With r²SCAN, VASP also relaxed the states that are stable or nearly so in a larger supercell, of 96 atoms whose images lie 13.7 Å apart, and corrected them likewise. That changed their energies by +0.01 eV at 0. The results include those changes, while the structures are the first cell's. Any other charge takes the change of the nearest one that was repeated. Counting from the valence-band top, the first cell alone gave no level in the gap.", "Where one more hole or electron leaves the structure and the other spins much as they were, the number of such carriers that are taken to move with their band edge grows by at most one, and beyond the stable charges it doesn't fall. ", "The defect is neutral at every Fermi level, with no level in the gap. No negative state was found to be stable in the gap (though the crossing (0/−1) lies only 0.34 eV inside the conduction band).", "At a charge of 0, it has 3 Al at 1.99 Å and 1 In at 2.32 Å, where P had 3 Al at 2.38 Å and 1 In at 2.52 Å.", "At a charge of −2 it or the atoms near it can rearrange, but the best such structure that was found misses being stable by 0.71 eV where it comes nearest: it has 3 Al at 1.88 to 1.97 Å and 1 In at 2.59 Å, where P had 3 Al at 2.38 Å and 1 In at 2.52 Å, and lies 0.4 Å off the site.", "These energies put the crystal 12 meV per atom above its competing phases of other formulas, which is within the functional's error, so it is taken as level with them, which narrows the chemical potentials' range or fixes them.", "With the Fermi level at the valence-band top, the formation energy is 3.94 eV at a charge of +2 and 5.24 eV at +1. By these runs those charges are never stable, and in a larger cell the defect may not keep them.", "N₂ is taken as no richer than at 1000 K and 1 bar, and all else is at 0 K.", "At a charge of −1, where it isn't stable, the last carriers may be the band's own, which only so small a cell holds near the defect. HSE06 often makes so wide a gap too narrow, by a few tenths of an eV or, in the widest, by over 2 eV, so levels may lie further from one edge or both than is given, and one just inside the true gap may be missed. The edges' error also passes into the formation energies of charged states, and of those with a shallow or localised carrier.", "The chemical potentials rest on energies at 0 K in r²SCAN, by our DFT code, of the elements, the host and any competing phases, each relaxed within its symmetry and searched for lower magnetic states in small cells. Those phases were picked from lists of known and predicted crystals by earlier calculations and learned potentials' estimates, so one may have been missed. Unmeasured cells that seem to be only the host with a little of the guest weren't counted.", "The formation energy depends only on the difference between the two chemical potentials, and other pairs may give the same."], "on HSE06": ["Our DFT code then relaxed the perfect cell and five of the defect's structures in HSE06, on the same lattice. The perfect cell's atoms moved by up to 0.01 Å, which gained 0.00 eV, and the defect's structures were given the same moves beforehand. The valence-band top and the gap of 2.40 eV are HSE06's by our DFT code for the crystal's own cell, whose atoms were relaxed likewise, but on a k-mesh and with its symmetry kept. That hardly changed the gap.", "At each structure's end our DFT code searched for a lower electronic state, with the net spin free. The atoms were held in that search, so it can miss a state that is lower only once they have moved. For the states that count it found none more than 0.03 eV lower.", "With r²SCAN, VASP also relaxed the states that are stable or nearly so in a larger supercell, of 96 atoms whose images lie 13.7 Å apart, and corrected them likewise. That changed their energies by +0.01 eV at 0. HSE06 wasn't run in that cell, and its energies at those charges are given the same changes. Any other charge takes the change of the nearest one that was repeated.", "The defect is neutral at every Fermi level, with no level found in the gap. No positive state was found to be stable in the gap. No negative state was found to be stable in the gap (though the crossing (0/−1) lies only 0.28 eV inside the conduction band).", "Counting from the valence-band top, the study from r²SCAN's energies, in the same gap, has no level in the gap.", "At a charge of 0, it has 3 Al at 1.99 Å and 1 In at 2.32 Å, where P had 3 Al at 2.38 Å and 1 In at 2.52 Å.", "At a charge of −2 it can rearrange, but the best such structure that was found misses being stable by 0.64 eV where it comes nearest: it has 3 Al at 1.86 to 1.96 Å and 1 In at 2.71 Å, where P had 3 Al at 2.38 Å and 1 In at 2.52 Å, and lies 0.5 Å off the site.", "The defect's own relaxation in HSE06 gained 0.01 eV at +2, 0.33 eV at +1, 0.00 eV at 0, 0.01 eV at −1 and 0.04 eV at −2.", "HSE06 often makes so wide a gap too narrow, by a few tenths of an eV or, in the widest, by over 2 eV, so levels may lie further from one edge or both than is given, and one just inside the true gap may be missed."], "on DD-RSH-CAM": ["Our DFT code then relaxed the perfect cell and five of the defect's structures in DD-RSH-CAM, on the same lattice. The perfect cell's atoms hardly moved. The valence-band top and the gap of 2.55 eV are DD-RSH-CAM's by our DFT code for the crystal's own cell, whose atoms were relaxed likewise, but on a k-mesh and with its symmetry kept. That hardly changed the gap. DD-RSH-CAM's share of exact exchange falls from 100% at short range to 13% at long range, which is the inverse of the crystal's electronic permittivity, and is half way between at 0.4 Å.", "At each structure's end our DFT code searched for a lower electronic state, with the net spin free. The atoms were held in that search, so it can miss a state that is lower only once they have moved. For the states that count it found none more than 0.03 eV lower.", "With r²SCAN, VASP also relaxed the states that are stable or nearly so in a larger supercell, of 96 atoms whose images lie 13.7 Å apart, and corrected them likewise. That changed their energies by +0.01 eV at 0. DD-RSH-CAM wasn't run in that cell, and its energies at those charges are given the same changes. Any other charge takes the change of the nearest one that was repeated.", "The defect is neutral at every Fermi level, with no level found in the gap. No positive state was found to be stable in the gap. No negative state was found to be stable in the gap (though the crossing (0/−1) lies only 0.17 eV inside the conduction band).", "Counting from the valence-band top, the study from r²SCAN's energies, in HSE06's gap of 2.4 eV, has no level in the gap.", "At a charge of 0, it has 3 Al at 1.98 Å and 1 In at 2.32 Å, where P had 3 Al at 2.38 Å and 1 In at 2.52 Å.", "The defect's own relaxation in DD-RSH-CAM gained 0.02 eV at +2, 0.37 eV at +1, 0.00 eV at 0, 0.01 eV at −1 and 0.03 eV at −2."]}, "run_times": ["HSE06 single point, with a search for lower states, in our DFT code (48 atoms): 159 s on 8 vCPUs (AMD EPYC).", "HSE06 relaxation, with a search for lower states, in our DFT code, 7 runs (48 atoms): 235 to 686 s each on 8 vCPUs (AMD EPYC, Intel Xeon).", "HSE06 band edges of the host in our DFT code, 2 runs (8 atoms): 9 to 17 s each on 16 vCPUs (AMD EPYC).", "HSE06 relaxation of the host's own cell in our DFT code (8 atoms): 13 s on 8 vCPUs (AMD EPYC).", "DD-RSH-CAM single point, with a search for lower states, in our DFT code (48 atoms): 463 s on 8 vCPUs (Intel Xeon).", "DD-RSH-CAM relaxation, with a search for lower states, in our DFT code, 7 runs (48 atoms): 145 to 1,437 s each on 8 vCPUs (AMD EPYC, Intel Xeon).", "DD-RSH-CAM band edges of the host in our DFT code, 2 runs (8 atoms): 11 to 16 s each on 16 vCPUs (AMD EPYC).", "DD-RSH-CAM relaxation of the host's own cell in our DFT code (8 atoms): 36 s on 8 vCPUs (Intel Xeon).", "HSE06 single point of a reference in our DFT code, 2 runs (2 to 4 atoms): 8 to 54 s each on 8 vCPUs (AMD EPYC, Intel Xeon).", "r²SCAN single point, with a search for lower states, in our DFT code, 2 runs (48 atoms): 57 to 98 s each on 8 vCPUs (Intel Xeon).", "r²SCAN single point of a reference in our DFT code, 2 runs (2 to 4 atoms): 3 to 4 s each on 8 vCPUs (AMD EPYC)."]}